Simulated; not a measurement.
{"formula": "Mg(OH)2", "space_group": "P-3m1", "property": "pair of antisites", "of": {"defect": "H and O on each other's sites", "charge": 0}, "method": {"name": "r²SCAN+rVV10 supercell, relaxed in a fixed cell", "program": "dft", "known_error": "It wasn't checked against measurement; in our tests larger cells changed it by up to 0.52 eV, and may change it by more where the two atoms aren't neighbours or leave their sites."}, "notes": ["Two nearby atoms of unlike elements, from among H and O, were exchanged in a supercell of 120 atoms that repeats every 10.9 Å, and all atoms were relaxed in the fixed cell.", "Only the neutral defect was calculated, though in a crystal with a gap a charged one may cost less.", "The remaining notes are on the crystal's structure and ground state.", "The gap in r²SCAN+rVV10 is typically 20 to 30% too narrow, by our tests."], "caution": "The crystal's structure or ground state is in some doubt; see the notes after the results.", "structure": {"cell": {"a": 3.134, "c": 4.612}, "sites": [["Mg", "1a", 0, 0, 0], ["O", "2d", "1/3", "2/3", 0.2249], ["H", "2d", "1/3", "2/3", 0.4333]], "relaxed_in": "r²SCAN+rVV10", "starting_structure": "a measured one from the Crystallography Open Database"}, "values": {"energy_to_exchange_two_nearby_atoms_eV": 5.84}, "ground_state": {"method": "r²SCAN+rVV10", "program": "dft", "energy_above_hull_meV_per_atom": 0, "magnetic_order": "none"}, "notes_on_the_results": {"notes": ["The cheapest pair that stays exchanged is H–O (2.40 Å), whose exchange takes 5.84 eV.", "The mean distance to the atoms that were nearest to each site goes from 0.96 to 1.42 Å with O on H's site (1 O) and from 0.96 to 1.50 Å with H on O's site (1 H). The distances that shorten by 0.4 Å or more, to under 3.6 Å, are 1 H–O from 1.91 to 1.00 Å, 1 H–O from 2.40 to 2.00 Å, 2 H–H from 3.13 to 2.23 Å, 1 H–H from 3.13 to 2.48 Å, 1 H–O from 3.95 to 3.54 Å and 2 H–H from 3.67 to 3.16 Å. One H atom moves by 0.8 Å.", "The crystal's gap in r²SCAN+rVV10 is 5.25 eV, and the swap leaves 4.0 electrons in it, about 0.4 eV above the valence band.", "A learned potential (PET-OMat) finds the crystal itself ready to distort, which may be its own error, so DFT started from the undistorted crystal. Other minima weren't looked for, and one may be lower. H–O (0.96 Å) doesn't count, since on relaxing one of the two atoms goes back to its own site. But the exchange of H–O (0.96 Å) then leaves another defect, with an atom of H 2.0 Å from the nearest H site. That takes only about 1.1 eV, on the relaxation's k-points and with no further check, so the crystal may disorder more easily than its swap suggests. The relaxation kept any symmetry that the pair has, which may be all that stops its atoms from going back.", "The remaining notes are on the crystal's structure and ground state.", "Learned potentials relaxed some other structures of this formula and put them higher, and DFT didn't calculate them, so one may still be lower."]}, "run_times": {"this_property": ["The learned potential PET-OMat, relaxations of a supercell with an antisite pair, 2 runs (120 atoms, 1 defect position): 3.0 to 3.6 min each on 16 vCPUs (AMD EPYC).", "r²SCAN+rVV10 relaxation in a fixed cell, 3 runs (120 atoms, 9 k-points): from 27 s (9 steps) to 62 s (15 steps) on 16 vCPUs (AMD EPYC), summing to 1.9 min.", "r²SCAN+rVV10 single point, 6 runs (120 atoms): from 20 s to 37 s (both of those: 9 k-points, spin-polarised) on 16 vCPUs (AMD EPYC), summing to 2.8 min.", "r²SCAN+rVV10 single point, 2 runs (5 atoms): 4 s (384 k-points) and 4 s (6×6×6 k-mesh) on 4 vCPUs (AMD EPYC).", "Together these used 3.0 vCPU-hours.", "Its runs, timed or not, include those on the perfect crystal."]}}